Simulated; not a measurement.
{"formula": "Ni4InSe8", "space_group": "F-43m", "property": "relaxed structure and formation energy", "method": {"name": "r²SCAN", "program": "dft", "known_error": "On magnetic metals in our tests, it missed measured formation enthalpies by 0.08 eV per atom and volumes by 2% on average. Its competing phases and elements may have used any of our builds. Put on one zero, their energies agreed within 0.13 meV per atom in nine of ten, but about one magnetic run in fifty ended in another state."}, "notes": ["A learned potential took the relaxation's first steps, and DFT finished it. No distortion of lower symmetry was looked for, except any that an order of spins or orbitals brings, so the crystal may be unstable against one.", "The hull is built from a list of measured and predicted phases of these elements, in the same method. Most of those were relaxed by a learned potential and then loosely by DFT, which in a few left the potential's cell as it was.", "In our tests the cohesive energies of 22 transition metals missed by 0.4 eV per atom on average, and a compound carries its elements' errors in proportion.", "The states at the Fermi level are averaged over about 0.1 eV.", "A label such as Se1 counts that element's sites, in the structure's order.", "Our list of phases has no other structure of this formula, so none was compared.", "Without a U, r²SCAN can turn an insulating sulfide or selenide with moments into a metal, as r²SCAN did GaV₄S₈ in our tests, though most such metals had no gap in HSE06 either.", "r²SCAN can give a metal moments that are too large, or that the real one lacks, and can choose the wrong order."], "values": {"formation_energy_eV_per_atom": -0.34, "energy_above_hull_meV_per_atom": 73, "cohesive_energy_eV_per_atom": 3.51, "band_gap_eV": 0.0, "states_at_fermi_level_per_eV_per_atom": 0.28, "unenhanced_sommerfeld_coefficient_mJ_per_K2_per_mol_of_atoms": 0.67, "density_g_per_cm3": 5.88, "volume_Å3_per_atom": 21.31, "magnetic_order": "ferromagnetic", "kind_of_order_is_decided_in_this_method": true, "net_moment_μB_per_formula_unit": 2.84, "dimensions_of_bonding": 3, "is_polar": false, "nearest_neighbours_Å": {"Ni–Se": 2.39, "In–Se": 2.55}, "neighbours": {"Ni": "6 Se (3 at 2.39 and 3 at 2.49 Å) [NiSe₆ octahedron, angles 79 to 98°]", "In": "4 Se at 2.55 Å [InSe₄ tetrahedron]", "Se1": "3 Ni at 2.49 Å and 1 In at 2.55 Å", "Se2": "3 Ni at 2.39 Å"}, "shortest_distances_of_other_pairs_Å": {"Ni–Ni": 3.5}, "lowest_mixture_of_other_formulas": [{"formula": "Ni3Se4", "space_group": "Fd-3m", "share_of_atoms": 0.404, "formation_energy_eV_per_atom": -0.368, "structure_is_from": "the Materials Project"}, {"formula": "NiSe2", "space_group": "Pa-3", "share_of_atoms": 0.404, "formation_energy_eV_per_atom": -0.325, "structure_is_from": "the Materials Project"}, {"formula": "In2Se3", "space_group": "P6_1", "share_of_atoms": 0.192, "formation_energy_eV_per_atom": -0.692, "structure_is_from": "the Materials Project"}], "energy_above_that_mixture_meV_per_atom": 73}, "structure": {"cell": {"a": 10.349}, "sites": [["Ni", "16e", 0.3806, 0.3806, 0.3806], ["In", "4a", 0, 0, 0], ["Se", "16e", 0.1423, 0.1423, 0.1423], ["Se", "16e", 0.6115, 0.6115, 0.6115]], "relaxed_in": "r²SCAN", "before_relaxation": {"source": "a calculated one from the Alexandria database", "space_group": "F-43m", "cell": {"a": 10.427}, "sites": [["Ni", "16e", 0.3812, 0.3812, 0.3812], ["In", "4a", 0, 0, 0], ["Se", "16e", 0.1438, 0.1438, 0.1438], ["Se", "16e", 0.6098, 0.6098, 0.6098]]}}, "notes_on_the_results": {"notes": ["Through its 6 Se, Ni shares edges with 6 Ni, and corners with 3 In. Through its 4 Se, In shares corners with 12 Ni.", "The formation energy is relative to ferromagnetic fcc Ni, tetragonal In and trigonal Se."]}, "run_times": {"relaxation_and_ground_state": ["The learned potential PET-OMat, first guess at the structure, which DFT may not use (13 atoms): 8 s on 4 vCPUs (AMD EPYC).", "r²SCAN single point, 6 runs (13 atoms): from 13 s (5×5×5 k-mesh, light settings) to 50 s (7×7×7 k-mesh, spin-polarised) on 4 vCPUs (Intel Xeon), summing to 3.1 min.", "r²SCAN single point, 6 runs (spin-polarised): from 17 s (13 atoms, 432 k-points) to 67 s (26 atoms, 64 k-points, light settings) on 16 vCPUs (Intel Xeon), summing to 3.5 min.", "r²SCAN relaxation, 2 runs (spin-polarised): 16 s (13 atoms, 5×5×5 k-mesh, 6 steps) and 70 s (26 atoms, 72 k-points, 5 steps) on 16 vCPUs (Intel Xeon).", "r²SCAN single point with band energies, 2 runs (13 atoms, 432 k-points, spin-polarised): 29 s (bands at 47 k-points) and 36 s (bands at 12 k-points) on 16 vCPUs (Intel Xeon).", "Together these used 1.8 vCPU-hours."]}}